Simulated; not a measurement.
{"property": "hyperfine couplings of a paramagnetic defect, as ESR and ENDOR would see them", "host": "rock-salt MgO", "formula": "MgO", "defect": "B on a site of Mg", "symbol": "B_Mg", "charge": 0, "spin_S": "1/2", "method": "Every coupling is calculated by DFT, and not measured, in the plane-wave PAW program VASP 6.6.1 (a patched build), with the tensors as in Szász, Hornos, Marsman and Gali (Phys. Rev. B 88, 075202). Each is under its method's name: the screened hybrid HSE06; DD-PBE0, an unscreened hybrid with a share of 1/ε∞ = 0.333 of exact exchange (with ε∞ from r²SCAN in our DFT code); the meta-GGA r²SCAN; or the GGA PBEsol. With less exact exchange a trapped carrier tends to spread further. The cell has 160 sites, on r²SCAN's lattice from our DFT code, with the Γ point alone, a cutoff of 405 eV and the PAW files B, Mg_pv and O. The starting structure and the spin came from an earlier search over sites, shapes and spins, in r²SCAN and HSE06 in our DFT code. HSE06 relaxed it at that spin, aiming at forces under 0.05 eV/Å. Each method was then made self-consistent at that one structure and spin, from HSE06's orbitals. The contact term includes VASP's perturbative term for the core's polarisation at B and O, which VASP finds with a GGA's potential in every method. It leaves out the frozen core's polarisation at Mg. The calculation is scalar-relativistic, with no spin–orbit coupling, and so has no g shift and no orbital term. It has no vibrations either. Nuclear spins, moments and abundances are from EasySpin's table, after Stone (IAEA INDC(NDS)-0658 and 0650).", "lab_check": "For nuclei other than transition-metal guests' own, the method passed its check against 73 measured couplings of 45 centres: HSE06's median error in a coupling's size was 7%, with 65 within 30%. DD-PBE0's was 7%, r²SCAN's 10% and PBEsol's 19%. HSE06's median error in 16 measured quadrupole couplings' sizes was 8%, and 58 of 71 centres had the point group of their source's model. Signs weren't checked, and many of the measured values were read from abstracts or from others' tables. Another 8 measured centres have no finished calculation.", "known_error": "In tests in HSE06 on a few centres, the largest coupling of the atom with the most spin changed by up to 7% in a cell twice as large (5 centres, in SiC, AlN, Si₃N₄ and HfO₂), by up to 3% with a higher cutoff and finer grids (9 centres), and by under 1% when relaxed further (10). In the first two of those tests, weaker couplings changed by up to 11% and 6%. All of those were at the Γ point. For five more centres in smaller cells of InGaZnO₄, In₂O₃ and ZnO, three of them at a mean-value point, the higher cutoff and finer grids changed none by over 4%. In narrower gaps the spin reaches further, and the errors are larger: for Se⁺ in Si, in PBEsol, 512 sites on a mesh changed the nearest Si's coupling by about 20%, and a weaker one by over a factor of two. Each PAW file was tested on a few small radicals or free ions, against all-electron X2C in PySCF in the same functional, with the coupling's operator by our own code. Each isotope below has VASP's error in a for the worst test with s-like spin, and for the worst with pure p or d spin, whose a comes from polarisation alone, where there was such a test. Those errors are percentages of the all-electron HSE06 value, and a positive one lies on the side away from zero. With p or d spin, much of r²SCAN's and PBEsol's difference from HSE06 in a is this error in the core's treatment, so b and the atoms' spins compare the functionals more fairly. The field gradients weren't tested in that way. Quadrupole couplings of B, Zn, Ga, Ge and In may be somewhat off. Searching 61 defects again, with three times the random moves, found a lower state at 7 of their 183 stable charges (4%).", "definitions": "Couplings are for H = S·A·I, with the state's whole spin S, and include the sign of the isotope's magnetic moment. The isotropic part a is the contact term. The axial part b is half of the dipolar principal value of largest size, so an axial tensor has a + 2b along its axis and a − b across it. At g = 2, 28.0 MHz splits a line by 1 mT. Vzz is the electric field gradient's principal value of largest size, and η is |Vxx − Vyy|/|Vzz|. In the methods other than HSE06, b and Vzz are from the principal values whose axes lie nearest to HSE06's. An atom's spin is the net spin, in electrons, of all the space that is nearer to it than to any other atom, so a vacancy's is shared among its neighbours. The parts by angular momentum are those within its PAW sphere, which misses much of a diffuse orbital and can take in some of a neighbour's. Places are in Å from the defect's middle. They and the axes are in the Cartesian frame of the primitive cell below. A small v is a vacancy.", "structure_in_HSE06": {"in_words": "One B lies 0.70 Å from a 6-fold site of Mg, with 3 O at 1.53 Å and 3 Mg at 2.53 Å.", "atoms_as_element_x_y_z_spin": ["B 0.00 0.00 0.00 0.66", "O -0.30 -0.30 -1.47 0.04", "O 1.47 -0.30 0.30 0.04", "O -0.30 1.48 0.30 0.04", "Mg 1.77 -0.39 -1.77 0.01", "Mg 1.77 1.77 0.39 0.01", "Mg -0.39 1.77 -1.77 0.01", "O -2.70 -0.40 0.40 0.04", "O -0.40 -2.70 0.40 0.04", "O -0.40 -0.40 2.70 0.04"]}, "spin_on_all_atoms_by_element": {"HSE06": {"B": 0.66, "Mg": 0.05, "O": 0.28}, "DD-PBE0": {"B": 0.68, "Mg": 0.04, "O": 0.28}, "r²SCAN": {"B": 0.66, "Mg": 0.06, "O": 0.28}, "PBEsol": {"B": 0.55, "Mg": 0.13, "O": 0.32}}, "isotopes": {"¹¹B": {"I": "3/2", "γ/2π_MHz/T": 13.663, "Q_barn": 0.04059, "natural_abundance_percent": 80.1, "tests_on_radicals": {"with s-like spin": {"all_electron_a_in_HSE06_MHz": 375, "VASP's_error_percent": {"HSE06": 1, "r²SCAN": 2, "PBEsol": 4}}, "with pure p spin": {"all_electron_a_in_HSE06_MHz": -22.0, "VASP's_error_percent": {"HSE06": 99, "r²SCAN": -81, "PBEsol": 5}}, "VASP's_error_in_b_in_HSE06_percent": 2}}, "¹⁷O": {"I": "5/2", "γ/2π_MHz/T": -5.774, "Q_barn": -0.0256, "natural_abundance_percent": 0.038, "tests_on_radicals": {"with s-like spin": {"all_electron_a_in_HSE06_MHz": -275, "VASP's_error_percent": {"HSE06": 3, "r²SCAN": 15, "PBEsol": 6}}, "with pure p spin": {"all_electron_a_in_HSE06_MHz": -58.8, "VASP's_error_percent": {"HSE06": 5, "r²SCAN": 69, "PBEsol": 19}}, "VASP's_error_in_b_in_HSE06_percent": 2}}, "²⁵Mg": {"I": "5/2", "γ/2π_MHz/T": -2.608, "Q_barn": 0.199, "natural_abundance_percent": 10.0, "tests_on_radicals": {"with s-like spin": {"all_electron_a_in_HSE06_MHz": -177, "VASP's_error_percent": {"HSE06": 0, "r²SCAN": -6, "PBEsol": 0}}, "VASP's_error_in_b_in_HSE06_percent": 1}}}, "about_the_shells": "No symmetry was imposed on the runs. The approximate point group has those of the crystal's operations that keep the nearby atoms within 0.07 Å (0.2 Å in a flexible network, if its bonds match), and the main spins and their couplings within 15%, in HSE06 or on a mesh if one was run. Spins and tensors are averaged over it, since the supercell and its k-point often have less symmetry than the defect. Where they split like nuclei by more than that, the group found is too low. A shell is the nuclei of one element that lie about as far from the defect's middle and whose principal values match within about 5% of the largest, by symmetry or by chance. Its values are their mean, and its place, neighbours and axis are those of one of them. Only the defect's own atoms, those with the most spin and the most strongly coupled are given, and none that lies nearly as close to the defect's image in the next cell. The values are for one frozen structure, whose spin can be gathered on fewer atoms than ESR finds. A real centre that hops or tunnels between like distortions shows their average, and one on another of the host's sites may differ.", "approximate_point_group": "C3v", "shells": [{"nucleus": "¹¹B", "count": 1, "role": "the defect's own and the one with the most spin in HSE06", "place_Å": "0.00 0.00 0.00", "neighbours": "3 O at 1.53 Å and 3 Mg at 2.53 Å", "spin_on_each_atom": {"HSE06": 0.664, "DD-PBE0": 0.679, "r²SCAN": 0.662, "PBEsol": 0.551}, "spin_in_its_sphere_in_HSE06": {"s": 0.132, "p": 0.277}, "isotropic_a_MHz": {"HSE06": 671, "DD-PBE0": 682, "r²SCAN": 711, "PBEsol": 574}, "core's_part_of_a_in_HSE06_MHz": -35.0, "axial_b_MHz": {"HSE06": 38.1, "DD-PBE0": 39.1, "r²SCAN": 38.2, "PBEsol": 30.4}, "principal_values_in_HSE06_MHz": [747, 633, 633], "axis_of_b_in_HSE06": "0.58 0.58 -0.58", "quadrupole_coupling_eQVzz/h_MHz": {"HSE06": -1.51, "DD-PBE0": -1.62, "r²SCAN": -1.58, "PBEsol": -0.78}, "η_in_HSE06": 0.0}, {"nucleus": "¹⁷O", "count": 3, "place_Å": "-0.30 -0.30 -1.47", "from_the_nearest_atom_with_the_most_spin_Å": 1.53, "neighbours": "1 B at 1.53 Å and 5 Mg at 2.09 to 2.38 Å", "spin_on_each_atom": {"HSE06": 0.043, "DD-PBE0": 0.044, "r²SCAN": 0.042, "PBEsol": 0.039}, "spin_in_its_sphere_in_HSE06": {"s": 0.006, "p": 0.02}, "isotropic_a_MHz": {"HSE06": -62.1, "DD-PBE0": -59.8, "r²SCAN": -68.3, "PBEsol": -71.4}, "core's_part_of_a_in_HSE06_MHz": 2.78, "axial_b_MHz": {"HSE06": -5.98, "DD-PBE0": -6.27, "r²SCAN": -5.98, "PBEsol": -4.67}, "principal_values_in_HSE06_MHz": [-74.1, -56.3, -55.9], "axis_of_b_in_HSE06": "-0.47 -0.47 0.75", "quadrupole_coupling_eQVzz/h_MHz": {"HSE06": -4.31, "DD-PBE0": -4.32, "r²SCAN": -4.28, "PBEsol": -4.25}, "η_in_HSE06": 0.05}, {"nucleus": "¹⁷O", "count": 3, "place_Å": "-0.40 -2.70 0.40", "from_the_nearest_atom_with_the_most_spin_Å": 2.76, "neighbours": "5 Mg at 1.96 to 2.06 Å", "spin_on_each_atom": {"HSE06": 0.041, "DD-PBE0": 0.041, "r²SCAN": 0.04, "PBEsol": 0.04}, "spin_in_its_sphere_in_HSE06": {"s": 0.005, "p": 0.021}, "isotropic_a_MHz": {"HSE06": -41.8, "DD-PBE0": -41.1, "r²SCAN": -43.7, "PBEsol": -45.9}, "core's_part_of_a_in_HSE06_MHz": 2.95, "axial_b_MHz": {"HSE06": -4.64, "DD-PBE0": -4.75, "r²SCAN": -4.89, "PBEsol": -4.16}, "principal_values_in_HSE06_MHz": [-51.1, -37.2, -37.1], "axis_of_b_in_HSE06": "0.00 1.00 0.00", "quadrupole_coupling_eQVzz/h_MHz": {"HSE06": 1.58, "DD-PBE0": 1.61, "r²SCAN": 1.52, "PBEsol": 1.26}, "η_in_HSE06": 0.1}, {"nucleus": "¹⁷O", "count": 1, "place_Å": "1.73 1.73 -1.73", "from_the_nearest_atom_with_the_most_spin_Å": 2.99, "neighbours": "6 Mg at 2.09 to 2.12 Å", "spin_on_each_atom": {"HSE06": 0.002, "DD-PBE0": 0.002, "r²SCAN": 0.002, "PBEsol": 0.004}, "spin_in_its_sphere_in_HSE06": {"s": 0.001}, "isotropic_a_MHz": {"HSE06": -7.49, "DD-PBE0": -5.95, "r²SCAN": -8.77, "PBEsol": -16.6}, "core's_part_of_a_in_HSE06_MHz": -0.15, "axial_b_MHz": {"HSE06": -0.35, "DD-PBE0": -0.35, "r²SCAN": -0.34, "PBEsol": -0.34}, "principal_values_in_HSE06_MHz": [-8.2, -7.13, -7.13], "axis_of_b_in_HSE06": "0.58 0.58 -0.58", "quadrupole_coupling_eQVzz/h_MHz": {"HSE06": 0.48, "DD-PBE0": 0.49, "r²SCAN": 0.49, "PBEsol": 0.42}, "η_in_HSE06": 0.0}, {"nucleus": "¹⁷O", "count": 6, "place_Å": "-0.39 1.69 -3.80", "from_the_nearest_atom_with_the_most_spin_Å": 4.18, "neighbours": "6 Mg at 2.04 to 2.13 Å", "spin_on_each_atom": {"HSE06": 0.003, "DD-PBE0": 0.002, "r²SCAN": 0.003, "PBEsol": 0.004}, "spin_in_its_sphere_in_HSE06": {"s": 0.001, "p": 0.001}, "isotropic_a_MHz": {"HSE06": -5.22, "DD-PBE0": -4.18, "r²SCAN": -6.29, "PBEsol": -12.5}, "core's_part_of_a_in_HSE06_MHz": 0.09, "axial_b_MHz": {"HSE06": -0.33, "DD-PBE0": -0.33, "r²SCAN": -0.36, "PBEsol": -0.31}, "principal_values_in_HSE06_MHz": [-5.88, -4.9, -4.87], "axis_of_b_in_HSE06": "0.15 -0.57 0.81", "quadrupole_coupling_eQVzz/h_MHz": {"HSE06": -0.23, "DD-PBE0": -0.23, "r²SCAN": -0.23, "PBEsol": -0.25}, "η_in_HSE06": 0.22}, {"nucleus": "²⁵Mg", "count": 3, "place_Å": "1.77 -0.39 -1.77", "from_the_nearest_atom_with_the_most_spin_Å": 2.53, "neighbours": "6 O at 2.03 to 2.12 Å and 1 B at 2.53 Å", "spin_on_each_atom": {"HSE06": 0.006, "DD-PBE0": 0.005, "r²SCAN": 0.006, "PBEsol": 0.008}, "spin_in_its_sphere_in_HSE06": {"s": 0.001}, "isotropic_a_MHz": {"HSE06": -3.63, "DD-PBE0": -3.06, "r²SCAN": -3.76, "PBEsol": -6.46}, "axial_b_MHz": {"HSE06": -0.15, "DD-PBE0": -0.15, "r²SCAN": -0.14, "PBEsol": -0.13}, "principal_values_in_HSE06_MHz": [-3.93, -3.51, -3.46], "axis_of_b_in_HSE06": "-0.70 0.08 0.70", "quadrupole_coupling_eQVzz/h_MHz": {"HSE06": -1.64, "DD-PBE0": -1.65, "r²SCAN": -1.57, "PBEsol": -1.25}, "η_in_HSE06": 0.71}, {"nucleus": "²⁵Mg", "count": 3, "place_Å": "-0.41 -4.66 0.41", "from_the_nearest_atom_with_the_most_spin_Å": 4.7, "neighbours": "6 O at 1.96 to 2.13 Å", "spin_on_each_atom": {"HSE06": 0.003, "DD-PBE0": 0.003, "r²SCAN": 0.004, "PBEsol": 0.005}, "spin_in_its_sphere_in_HSE06": {"s": 0.001, "p": 0.001}, "isotropic_a_MHz": {"HSE06": -3.04, "DD-PBE0": -2.65, "r²SCAN": -3.27, "PBEsol": -5.17}, "axial_b_MHz": {"HSE06": -0.17, "DD-PBE0": -0.17, "r²SCAN": -0.17, "PBEsol": -0.14}, "principal_values_in_HSE06_MHz": [-3.37, -2.87, -2.87], "axis_of_b_in_HSE06": "0.02 1.00 -0.02", "quadrupole_coupling_eQVzz/h_MHz": {"HSE06": -8.98, "DD-PBE0": -9.0, "r²SCAN": -9.03, "PBEsol": -8.15}, "η_in_HSE06": 0.01}, {"nucleus": "²⁵Mg", "count": 3, "place_Å": "-0.39 -0.40 -3.85", "from_the_nearest_atom_with_the_most_spin_Å": 3.89, "neighbours": "6 O at 2.05 to 2.38 Å", "spin_on_each_atom": {"HSE06": 0.006, "DD-PBE0": 0.005, "r²SCAN": 0.006, "PBEsol": 0.009}, "spin_in_its_sphere_in_HSE06": {"s": 0.001, "p": 0.001}, "isotropic_a_MHz": {"HSE06": -2.77, "DD-PBE0": -2.26, "r²SCAN": -3.13, "PBEsol": -5.55}, "axial_b_MHz": {"HSE06": -0.17, "DD-PBE0": -0.17, "r²SCAN": -0.18, "PBEsol": -0.17}, "principal_values_in_HSE06_MHz": [-3.12, -2.6, -2.59], "axis_of_b_in_HSE06": "0.14 0.14 0.98", "quadrupole_coupling_eQVzz/h_MHz": {"HSE06": 7.89, "DD-PBE0": 7.87, "r²SCAN": 7.98, "PBEsol": 7.66}, "η_in_HSE06": 0.0}], "agreement_between_methods": {"about": "Each is against HSE06. The overlap is 1 − Σ|s − s′|/Σ(|s| + |s′|) over all atoms, and is 1 where their spins are the same. The counts and the mean are over the shells above that have a principal value of 5 MHz or more in HSE06, and the mean is of the changes' sizes, in the principal value whose axis lies nearest to that of HSE06's largest.", "DD-PBE0": {"overlap_of_the_atoms'_spins": 0.98, "shells_with_the_same_sign_of_a": "5 of 5", "same_strongest_shell": true, "mean_change_in_the_largest_principal_value_percent": 8}, "r²SCAN": {"overlap_of_the_atoms'_spins": 0.99, "shells_with_the_same_sign_of_a": "5 of 5", "same_strongest_shell": true, "mean_change_in_the_largest_principal_value_percent": 11}, "PBEsol": {"overlap_of_the_atoms'_spins": 0.87, "shells_with_the_same_sign_of_a": "5 of 5", "same_strongest_shell": true, "mean_change_in_the_largest_principal_value_percent": 53}}, "host_crystal": {"space_group": "Fm-3m", "primitive_cell_Å": ["2.1019 -2.1019 0.0000", "-2.1019 0.0000 -2.1019", "2.1019 2.1019 0.0000"], "supercell_matrix": [[1, 4, 5], [-1, -2, 3], [3, -2, -1]], "nearest_image_Å": 12.6}, "run_times": ["a rough start in PBEsol or PBEsol+U, an HSE06 relaxation, and the couplings in HSE06 and then in the three other methods, in VASP (160 atoms): 5,014 s on 16 vCPUs (AMD EPYC)."]}